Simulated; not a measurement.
{"formula": "LiCrN2", "space_group": "Pna2_1", "property": "Bader charges", "method": {"name": "r²SCAN, with Bader's analysis of the density", "program": "our DFT code", "known_error": "In our tests on over 100 crystals, our DFT code's and VASP's mean charges of an element differed by 0.01 e in the median, and by about 0.3 e at most, in perchlorates, where our DFT code's match a calculation with all the electrons."}, "notes": ["A Bader charge is not an oxidation state: in a salt it's usually smaller, and in an alloy it also counts how the atoms share the space.", "Our own script averages the atoms' charges, and gives any maximum of the density on a bond between two like atoms of a non-metal or metalloid to those atoms.", "Electrons between the atoms, as in an electride, count as an atom's unless the density has a maximum there.", "The remaining notes are on the crystal's structure and ground state.", "r²SCAN can give a metal moments that are too large, or that the real one lacks, and can choose the wrong order."], "caution": "The crystal's structure or ground state is in some doubt; see the notes after the results.", "values": {"mean_charges_e": {"Li": 0.89, "Cr": 1.78, "N": -1.34}, "mean_basin_volumes_Å3": {"Li": 3.3, "Cr": 8.1, "N": 16.2}}, "structure": {"cell": {"a": 5.36, "b": 6.469, "c": 5.054}, "sites": [["Li", "4a", 0.0833, 0.1233, 0], ["Cr", "4a", 0.0739, 0.6256, 0.0118], ["N", "4a", 0.0517, 0.5958, 0.3591], ["N", "4a", 0.1069, 0.1554, 0.4229]], "relaxed_in": "r²SCAN", "starting_structure": "a calculated one from the Alexandria database"}, "ground_state": {"method": "r²SCAN", "program": "our DFT code", "energy_above_hull_meV_per_atom": 119, "magnetic_order": "ferromagnetic"}, "notes_on_the_results": {"notes": ["The remaining notes are on the crystal's structure and ground state.", "Without a U, r²SCAN may turn an insulating nitride with moments into a metal: in our tests HSE06 opened a gap of over 0.3 eV in 12 of 40 such metals."]}, "run_times": {"this_property": ["Our DFT code, r²SCAN single point with Bader charges (16 atoms, 504 k-points, spin-polarised): 2.6 min on 16 vCPUs (Intel Xeon)."]}}